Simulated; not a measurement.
{"material": "amorphous SiO₂/largely crystalline HfO₂ with an oxide layer of 75% Ba and 25% La", "family": "dipole layers between amorphous silica and largely crystalline hafnia", "design": {"dopant": "Ba", "codopant": "La", "share": 25}, "added_cations_1e14_per_cm2": {"Ba": 5.44, "La": 1.81}, "method": "Learned potentials made this structure. NEP89 quenched the two films, and PET-MAD relaxed them, and then, with every mass set to 25 u, melted the middle of the stack at 5000 K, held it at 3200 K for 4.5 ps, cooled it to 1400 K in 9 ps and then to 100 K, and relaxed it. r²SCAN at 500 eV (PAW, Γ point, dipole correction) then relaxed it for up to 12 steps, towards 0.12 eV/Å. Atoms tagged 0 stayed where the potentials put them, and those tagged 2 moved as one body. The undoped stacks' and crystalline oxides' values were calculated beforehand in the DFT code, with the same PAW files. A threshold shift is the vacuum step of a blank, which is the same stack with a layer of HfO₂, less this stack's.", "check_against_measurements": "This method missed its check: for six elements, differences between mean shifts were 0.32 V off, where 0.25 was allowed and predicting no change gives 0.44. That supports a large change's direction, and not its size. The other quantities are unchecked. No measured shift was compared for Ba.", "limits": "There is no silicon channel, gate metal or fixed charge, and the layer was put at the interface by hand. The potentials have no explicit long-range electrostatics. PET-MAD's energies favour large dipoles more than r²SCAN's do, so it probably exaggerates differences between layers. The slab's free faces can set its gap. The melt's height is fixed by an assumed volume for each oxide, which the added thickness mostly repeats.", "note": "This is one small glass. Its step scatters from glass to glass by 0.6 to 1.2 V, depending on the layer, so only the mean of many is a prediction. A state's shares are as the DFT code divides it among the atoms, and another division would give other shares.", "zero_of_the_shifts": "The blank only adds HfO₂ to HfO₂, which should shift nothing, yet its vacuum step lies 0.26 ± 0.05 V from that of the stack with no layer, for an unknown cause. So the zero of these shifts is unsure by about that much, and those from the blank were mostly more negative than the measured ones.", "threshold_shift_of_all_cells_V": {"mean": -1.266, "standard_error": 0.076, "cells": 128, "mean_from_the_stack_with_no_layer": -1.001}, "r2SCAN": {"vacuum_step_hafnia_less_silica_eV": -0.652, "slab_gap_eV": 4.311, "highest_filled_state_shares": {"O": 0.93, "Si": 0.0, "Hf": 0.04, "Ba": 0.01, "La": 0.02}, "lowest_empty_state_shares": {"O": 0.42, "Si": 0.01, "Hf": 0.56, "Ba": 0.02, "La": 0.0}, "threshold_shift_V": -0.717, "largest_force_left_eV_per_angstrom": 0.11, "dopants": {"Ba": {"effective_coordination_number": 5.96, "oxygen_bond_angstrom": 2.742, "share_of_its_oxygens_on_Si": 0.5, "share_of_its_oxygens_on_Hf": 0.59}, "La": {"effective_coordination_number": 4.5, "oxygen_bond_angstrom": 2.402, "share_of_its_oxygens_on_Si": 0.6, "share_of_its_oxygens_on_Hf": 0.5}}, "Si_O_Si_bridges": 41, "oxygens_on_one_Si": 14, "O_O_bonds": 0}, "structure_from_the_learned_potentials": {"cell_angstrom": [10.5, 10.5, 30.0], "elements": "O O Si O O O O Si Si O O Si O O O Si O O Si Si Si O O Si O O O Si O O Si Si O O O O O Si Si O O O Si Si O O Si O O Si O O O O O O O O O Si O Si Si O O O O Si Si O O Si Hf O O O Hf Hf O O O Hf O Hf O Hf Hf O O Hf Hf O O O O Hf O O O O Hf Hf O Hf Hf O O O O O O O O O Hf Hf Hf Hf O O O O O Hf O O Hf O O O O Hf O O O Hf Hf O O O Hf O O O Ba O O Ba O Ba Ba La O La Ba O O O O Ba O", "tags": "10001011101011000110110111110011001110110101000100010101111001010000100011221212111121222222212221121212211211221112122212211111111212221122122111111111111111111", "positions_angstrom": [[1.425, 1.203, 9.988], [0.514, 7.755, 8.194], [7.578, 5.099, 6.233], [5.448, 2.96, 7.587], [10.05, 3.021, 10.145], [6.96, 9.418, 6.016], [9.491, 4.51, 12.26], [9.288, 4.361, 10.623], [2.804, 0.209, 9.916], [1.35, 4.02, 5.648], [8.437, 8.941, 12.55], [0.034, 3.964, 6.633], [9.676, 0.659, 11.398], [5.776, 7.025, 13.327], [3.249, 5.728, 5.879], [6.077, 6.374, 8.486], [7.47, 6.648, 5.659], [9.846, 5.77, 9.941], [10.308, 1.398, 10.115], [3.808, 7.034, 6.643], [6.116, 4.547, 10.582], [7.672, 4.079, 10.44], [5.039, 7.69, 5.814], [5.474, 10.449, 16.359], [0.259, 5.68, 14.245], [0.479, 9.673, 13.101], [6.227, 1.235, 10.927], [4.609, 3.751, 14.776], [6.71, 7.757, 7.919], [0.316, 5.029, 7.824], [5.6, 0.628, 9.631], [1.854, 9.002, 12.516], [4.504, 6.445, 8.017], [2.979, 3.756, 7.72], [6.468, 9.332, 17.012], [2.576, 10.113, 11.513], [0.832, 3.112, 13.771], [4.164, 3.02, 8.544], [0.476, 4.535, 13.15], [0.797, 8.349, 16.908], [4.05, 3.232, 5.396], [1.96, 6.135, 9.662], [5.555, 2.891, 5.98], [9.435, 10.191, 12.704], [9.461, 0.794, 8.827], [3.743, 1.508, 8.952], [9.966, 0.881, 7.297], [4.473, 10.035, 10.016], [0.534, 10.145, 6.985], [2.902, 4.169, 6.128], [2.411, 9.718, 8.724], [6.138, 6.109, 10.059], [6.595, 4.036, 5.468], [5.526, 4.145, 17.879], [0.008, 2.388, 7.02], [8.891, 0.627, 13.906], [4.735, 6.906, 16.84], [3.76, 6.334, 11.705], [1.474, 7.645, 11.712], [0.559, 6.25, 8.835], [9.084, 4.483, 6.067], [4.839, 5.849, 12.841], [1.488, 8.949, 7.638], [4.865, 3.794, 9.834], [8.576, 0.774, 6.487], [6.12, 1.372, 5.805], [6.996, 5.216, 7.768], [7.029, 0.372, 6.741], [2.194, 6.251, 11.273], [2.605, 8.134, 6.752], [6.599, 0.377, 8.366], [6.583, 7.89, 6.295], [6.792, 1.253, 19.271], [8.26, 2.643, 15.916], [6.541, 5.633, 24.596], [1.622, 0.385, 22.79], [4.176, 2.723, 17.889], [2.733, 9.132, 23.072], [3.61, 3.23, 15.967], [9.399, 3.884, 22.592], [5.744, 1.317, 17.307], [1.624, 3.729, 20.312], [7.954, 1.946, 20.939], [8.976, 3.731, 20.309], [4.099, 2.135, 24.56], [9.741, 0.389, 20.388], [0.146, 0.382, 24.177], [4.152, 0.386, 22.596], [9.347, 2.135, 24.552], [2.736, 2.135, 23.081], [7.983, 5.632, 23.068], [9.346, 5.638, 24.548], [6.542, 9.128, 24.597], [0.272, 7.238, 19.726], [1.29, 2.133, 24.604], [5.397, 0.38, 24.181], [4.149, 3.882, 22.597], [8.718, 7.808, 18.229], [0.702, 10.085, 19.336], [6.868, 3.881, 22.789], [2.088, 7.531, 20.306], [5.396, 7.38, 24.175], [2.821, 9.282, 21.007], [5.397, 3.881, 24.182], [7.985, 2.132, 23.074], [8.077, 5.536, 20.85], [2.551, 5.604, 20.873], [1.619, 3.883, 22.791], [6.268, 7.314, 19.531], [5.578, 10.175, 19.676], [9.396, 7.382, 22.585], [6.869, 0.382, 22.787], [2.63, 3.66, 18.687], [6.16, 4.116, 15.194], [10.395, 6.67, 17.782], [0.144, 3.883, 24.18], [5.156, 8.229, 18.142], [2.733, 5.635, 23.074], [1.288, 5.636, 24.598], [9.4, 0.387, 22.589], [1.134, 0.736, 16.478], [4.147, 7.38, 22.59], [6.542, 2.129, 24.601], [1.917, 9.99, 17.724], [3.157, 0.884, 18.605], [5.104, 2.262, 19.845], [3.89, 0.539, 20.43], [8.6, 0.539, 18.776], [7.804, 3.253, 18.761], [3.09, 8.112, 18.686], [3.973, 9.784, 16.636], [0.144, 7.382, 24.172], [8.397, 9.266, 20.922], [1.616, 7.383, 22.78], [4.099, 9.131, 24.547], [7.983, 9.132, 23.066], [7.382, 4.088, 16.922], [0.037, 2.32, 20.482], [6.867, 7.382, 22.779], [1.291, 9.13, 24.597], [8.197, 7.503, 20.046], [9.348, 9.134, 24.542], [4.097, 5.636, 24.552], [8.908, 5.387, 16.925], [2.447, 1.203, 14.188], [4.72, 2.551, 13.723], [1.552, 4.963, 11.983], [0.446, 3.467, 16.394], [10.496, 4.608, 19.359], [5.471, 9.39, 12.514], [8.407, 6.659, 13.594], [7.141, 2.163, 13.903], [5.864, 0.275, 14.834], [2.78, 7.03, 15.743], [9.101, 10.13, 16.459], [1.455, 5.747, 16.996], [3.997, 5.156, 14.098], [5.801, 4.665, 12.173], [2.71, 2.14, 21.031], [5.354, 4.927, 20.383], [2.866, 8.777, 13.74]]}, "structure_after_r2SCAN": {"cell_angstrom": [10.5, 10.5, 30.0], "elements": "O O Si O O O O Si Si O O Si O O O Si O O Si Si Si O O Si O O O Si O O Si Si O O O O O Si Si O O O Si Si O O Si O O Si O O O O O O O O O Si O Si Si O O O O Si Si O O Si Hf O O O Hf Hf O O O Hf O Hf O Hf Hf O O Hf Hf O O O O Hf O O O O Hf Hf O Hf Hf O O O O O O O O O Hf Hf Hf Hf O O O O O Hf O O Hf O O O O Hf O O O Hf Hf O O O Hf O O O Ba O O Ba O Ba Ba La O La Ba O O O O Ba O", "tags": "10001011101011000110110111110011001110110101000100010101111001010000100011221212111121222222212221121212211211221112122212211111111212221122122111111111111111111", "positions_angstrom": [[1.419, 1.286, 9.892], [0.514, 7.755, 8.194], [7.578, 5.099, 6.233], [5.448, 2.96, 7.587], [10.039, 3.103, 10.093], [6.96, 9.418, 6.016], [9.501, 4.657, 12.225], [9.275, 4.43, 10.611], [2.775, 0.248, 9.895], [1.35, 4.02, 5.648], [8.263, 9.115, 12.418], [0.034, 3.964, 6.633], [9.687, 0.794, 11.366], [5.807, 7.125, 13.224], [3.249, 5.728, 5.879], [6.077, 6.374, 8.486], [7.47, 6.648, 5.659], [9.826, 5.825, 9.905], [10.31, 1.484, 10.066], [3.808, 7.034, 6.643], [6.103, 4.572, 10.57], [7.66, 4.098, 10.468], [5.039, 7.69, 5.814], [5.272, 10.905, 16.208], [0.37, 6.011, 14.039], [0.311, 9.679, 13.014], [6.207, 1.331, 10.886], [4.351, 3.923, 14.537], [6.71, 7.757, 7.919], [0.316, 5.029, 7.824], [5.584, 0.652, 9.624], [1.719, 9.064, 12.432], [4.504, 6.445, 8.017], [2.979, 3.756, 7.72], [6.241, 9.814, 16.928], [2.456, 10.198, 11.472], [0.769, 3.354, 13.769], [4.164, 3.02, 8.544], [0.504, 4.752, 13.062], [0.604, 8.656, 16.768], [4.05, 3.232, 5.396], [1.994, 6.156, 9.578], [5.555, 2.891, 5.98], [9.303, 10.319, 12.622], [9.461, 0.794, 8.827], [3.743, 1.508, 8.952], [9.966, 0.881, 7.297], [4.451, 10.08, 10.057], [0.534, 10.145, 6.985], [2.902, 4.169, 6.128], [2.411, 9.718, 8.724], [6.158, 6.128, 10.051], [6.595, 4.036, 5.468], [5.266, 4.613, 17.591], [0.008, 2.388, 7.02], [8.743, 0.792, 13.781], [4.503, 7.372, 16.664], [3.791, 6.513, 11.558], [1.431, 7.719, 11.566], [0.559, 6.25, 8.835], [9.084, 4.483, 6.067], [4.819, 6.0, 12.73], [1.488, 8.949, 7.638], [4.858, 3.817, 9.818], [8.576, 0.774, 6.487], [6.12, 1.372, 5.805], [6.996, 5.216, 7.768], [7.029, 0.372, 6.741], [2.223, 6.349, 11.175], [2.605, 8.134, 6.752], [6.599, 0.377, 8.366], [6.583, 7.89, 6.295], [6.555, 1.728, 19.049], [8.074, 3.028, 15.684], [6.302, 6.235, 24.327], [1.382, 0.987, 22.521], [3.929, 3.189, 17.669], [2.494, 9.734, 22.803], [3.338, 3.475, 15.734], [9.159, 4.485, 22.322], [5.53, 1.803, 17.094], [1.378, 4.303, 20.052], [7.718, 2.512, 20.678], [8.713, 4.286, 20.04], [3.859, 2.737, 24.291], [9.517, 0.95, 20.124], [-0.093, 0.983, 23.908], [3.912, 0.987, 22.327], [9.108, 2.736, 24.282], [2.496, 2.736, 22.812], [7.743, 6.234, 22.799], [9.106, 6.239, 24.278], [6.303, 9.73, 24.327], [-0.074, 7.733, 19.563], [1.05, 2.735, 24.335], [5.158, 0.981, 23.912], [3.91, 4.484, 22.328], [8.463, 8.195, 17.952], [0.445, 10.533, 19.111], [6.629, 4.482, 22.52], [1.745, 8.115, 20.109], [5.157, 7.982, 23.905], [2.547, 9.871, 20.754], [5.157, 4.483, 23.913], [7.745, 2.734, 22.805], [7.845, 6.092, 20.591], [2.272, 6.193, 20.605], [1.38, 4.485, 22.522], [6.06, 7.83, 19.322], [5.32, 10.7, 19.49], [9.157, 7.983, 22.316], [6.63, 0.983, 22.518], [2.412, 4.189, 18.459], [5.897, 4.281, 14.961], [10.123, 6.975, 17.612], [-0.095, 4.484, 23.91], [4.893, 8.691, 17.962], [2.493, 6.236, 22.805], [1.049, 6.237, 24.329], [9.161, 0.988, 22.32], [0.882, 1.023, 16.232], [3.908, 7.982, 22.321], [6.302, 2.731, 24.331], [1.71, 10.365, 17.512], [2.871, 1.371, 18.371], [4.877, 2.774, 19.594], [3.637, 1.095, 20.191], [8.398, 1.109, 18.506], [7.566, 3.783, 18.498], [2.837, 8.586, 18.512], [3.755, 10.288, 16.44], [-0.096, 7.984, 23.902], [8.162, 9.858, 20.633], [1.376, 7.985, 22.51], [3.86, 9.732, 24.277], [7.743, 9.733, 22.797], [7.135, 4.481, 16.633], [-0.205, 2.897, 20.166], [6.627, 7.984, 22.51], [1.051, 9.731, 24.327], [8.017, 8.046, 19.812], [9.109, 9.735, 24.273], [3.858, 6.237, 24.283], [8.623, 5.83, 16.524], [2.265, 1.342, 14.013], [4.45, 2.723, 13.494], [1.599, 5.045, 11.873], [0.192, 3.675, 16.296], [10.215, 5.176, 19.043], [5.423, 9.506, 12.548], [8.45, 6.88, 13.615], [6.969, 2.4, 13.698], [5.739, 0.603, 14.682], [2.505, 7.227, 15.559], [8.886, 10.379, 16.313], [1.137, 6.027, 16.805], [3.832, 5.378, 13.906], [5.744, 4.738, 12.14], [2.469, 2.738, 20.765], [5.103, 5.469, 20.081], [2.716, 8.839, 13.663]]}, "run_times": ["melt and quench of 2 cells with the learned potential PET-MAD, 64 runs (161 atoms): 2,527 to 5,559 s each on 4 vCPUs (AMD EPYC, Intel Xeon).", "r²SCAN relaxation, 128 runs (161 atoms): 138 to 1,475 s each on 16 vCPUs (AMD EPYC, Intel Xeon).", "HSE06 single point, 4 runs (161 atoms): 414 to 770 s each on 16 vCPUs (AMD EPYC, Intel Xeon)."]}